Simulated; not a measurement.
{"formula": "BaYCoMnO5", "space_group": "Cm", "property": "electric field gradients and quadrupole couplings", "method": {"name": "r²SCAN+U (U = 2.3 eV on Co and 1.7 eV on Mn)", "program": "dft", "known_error": "In our tests on 74 crystals, none a known magnet or with a U, 83 quadrupole couplings lay typically 10% from the measured ones, but small ones can be far off, and in four salts with nearly degenerate d orbitals Fe's Mössbauer splittings were mostly 1.6 to 3 times too large."}, "notes": ["The gradients are for atoms at rest. Vzz is the tensor's principal value of largest size. A coupling is the size of eQVzz/h, for the isotope's tabulated quadrupole moment Q (Stone, IAEA, INDC(NDS)-0833, 2021). A site's number counts its element's sites in the structure's order.", "The gradients are those of the magnetic state, whose order, uneven filling of the orbitals or slight distortion can give a site a gradient or an asymmetry that the structure's symmetry forbids. Where it makes a site's atoms differ, the largest is given. An NQR line leaves out the hyperfine field of that order, which would split it.", "The remaining notes are on the crystal's structure and ground state.", "r²SCAN+U can choose the wrong magnetic order, or give one to a crystal that really has none.", "With a U, an order of the d orbitals can distort a crystal far more than it really does."], "caution": "The crystal's structure or ground state is in some doubt; see the notes after the results.", "structure": {"cell": {"a": 5.522, "b": 5.503, "c": 7.591, "beta": 90.04}, "sites": [["Ba", "2a", 0, 0, 0], ["Y", "2a", 0.004, 0, 0.5176], ["Co", "2a", 0.5017, 0, 0.7463], ["Mn", "2a", 0.5031, 0, 0.2763], ["O", "2a", 0.5051, 0, 0.0122], ["O", "4b", 0.2533, 0.25, 0.3235], ["O", "4b", 0.2548, 0.2496, 0.6945]], "relaxed_in": "r²SCAN+U (U = 2.3 eV on Co and 1.7 eV on Mn)", "starting_structure": "a calculated one from the Materials Project"}, "values": {"sites": {"Ba": {"Vzz_1e21_V_per_m2": 11.3, "asymmetry": 0.09, "isotope": "137Ba", "quadrupole_coupling_size_MHz": 64.6, "highest_NQR_line_MHz": 32.4}, "Y": {"Vzz_1e21_V_per_m2": -0.61, "asymmetry": 0.38}, "Co": {"Vzz_1e21_V_per_m2": 8.4, "asymmetry": 0.23, "Vzz_axis": "at 77° to its shortest bond (to O)", "isotope": "59Co", "quadrupole_coupling_size_MHz": 85.3, "highest_NQR_line_MHz": 18.2}, "Mn": {"Vzz_1e21_V_per_m2": -1.89, "asymmetry": 0.03, "isotope": "55Mn", "quadrupole_coupling_size_MHz": 15.1, "highest_NQR_line_MHz": 4.52}, "O1": {"Vzz_1e21_V_per_m2": 5.45, "asymmetry": 0.28, "isotope": "17O", "quadrupole_coupling_size_MHz": 3.37, "highest_NQR_line_MHz": 0.997}, "O2": {"Vzz_1e21_V_per_m2": 7.78, "asymmetry": 0.24, "isotope": "17O", "quadrupole_coupling_size_MHz": 4.82, "highest_NQR_line_MHz": 1.43}, "O3": {"Vzz_1e21_V_per_m2": 7.07, "asymmetry": 0.34, "isotope": "17O", "quadrupole_coupling_size_MHz": 4.38, "highest_NQR_line_MHz": 1.29}}}, "ground_state": {"method": "r²SCAN+U", "program": "dft", "energy_above_hull_meV_per_atom": 39, "magnetic_order": "ferrimagnetic", "kind_of_order_is_decided_in_this_method": false}, "notes_on_the_results": {"notes": ["By Löwdin's projections, Co's d orbitals hold 7.22 electrons, and dxy + dx²−y² − (dxz + dyz)/2 − dz² is +0.20, with z along the axis of Vzz. These counts move charge from anions to cations, so they compare only between sites with like neighbours, and to about 0.03 electron. A positive imbalance makes Vzz more positive, but uneven p orbitals, which aren't counted, often outweigh it.", "At Ba, Y, Mn, O1, O2 and O3, a coarser mesh of k-points may change the gradient by up to a quarter, or by 0.04 × 10²¹ V/m² where it is small.", "The remaining notes are on the crystal's structure and ground state.", "The crystal's structure is within 0.1 Å of space group P4mm.", "The crystal's relaxation began in space group Pm with 18 atoms in the primitive cell, and ended within 0.03 Å of the higher symmetry of space group Cm.", "Another structure of this formula, one from the Materials Project in space group P4/nmm, lies 30 meV per atom below the crystal.", "The electrons with a U may settle in several states, and this is the lowest that a search found in this cell.", "The crystal comes out as a metal with its U, which suits insulators: a U favours moments, and an order of charges or orbitals that would open a gap can be missed."]}, "run_times": {"this_property": ["r²SCAN+U single point with electric field gradients, 2 runs (18 atoms, spin-polarised): 4.0 min (420 k-points) and 8.4 min (864 k-points) on 16 vCPUs (AMD EPYC).", "r²SCAN+U single point (18 atoms, 420 k-points, spin-polarised): 5.5 min on 16 vCPUs (AMD EPYC).", "Together these used 4.8 vCPU-hours."]}}